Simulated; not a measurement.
{"formula": "Tb3Fe5O12", "space_group": "Ia-3d", "property": "relaxed structure and ground state", "method": {"name": "BLYP", "program": "our DFT code", "in_general": "The crystal is relaxed with density functional theory in our DFT code, a plane-wave PAW code, using BLYP, a GGA functional, with spin. DFT starts from a learned potential's guess (PET-MAD or PET-OMat) where that lies near the starting structure, and from the starting structure too where the guess goes far. A few collinear magnetic orders are tried wherever a moment survives, and the relaxation keeps the starting symmetry unless such an order lowers it. All this is at 0 K, for perfectly ordered crystals, without zero-point energy, spin–orbit coupling, a Hubbard U or long-range dispersion forces.", "caveats": ["Holding 4f in the core can leave false steps in formation energy against La and Lu, which keep it in the valence. We haven't measured them in BLYP. A frozen 4f shell overstates the lanthanides' contraction. In our r²SCAN tests against measured cells, insulators' volumes were typically 2% too large with Pr or Nd and 1 to 2% too small with Dy to Tm, against 0.5% too large with Y, La or Lu.", "Our PAW files hold the 4f electrons of Tb in the core, as those of a trivalent ion, so its 4f moments and levels are left out unless a method treats that shell by name."]}, "notes": ["Tb is calculated as trivalent, with its 4f electrons held in the core, so their moment and levels are left out. Its PAW file is pslibrary's, regenerated by Quantum ESPRESSO 7.5's atomic code with an added f projector that was set by agreement with VASP.", "Holding 4f in the core can leave false steps in formation energy against La and Lu, which keep it in the valence. We haven't measured them in BLYP. A frozen 4f shell overstates the lanthanides' contraction. In our r²SCAN tests against measured cells, insulators' volumes were typically 2% too large with Pr or Nd and 1 to 2% too small with Dy to Tm, against 0.5% too large with Y, La or Lu."], "caution": "Some of these results are doubtful; see the notes after them.", "structure": {"cell": {"a": 12.585}, "sites": [["Tb", "24c", 0.125, 0, 0.25], ["Fe", "16a", 0, 0, 0], ["Fe", "24d", 0.375, 0, 0.25], ["O", "96h", 0.0276, 0.0554, 0.6507]], "relaxed_in": "BLYP", "starting_structure": "a measured one from the Crystallography Open Database", "before_relaxation": {"space_group": "Ia-3d", "cell": {"a": 12.435}, "sites": [["Tb", "24c", 0.125, 0, 0.25], ["Fe", "16a", 0, 0, 0], ["Fe", "24d", 0.375, 0, 0.25], ["O", "96h", 0.0271, 0.0562, 0.6495]]}}, "values": {"volume_Å3_per_atom": 12.46, "density_g_per_cm3": 6.32, "formation_energy_eV_per_atom": -2.305, "band_gap_eV": 0.66, "least_direct_gap_eV": 0.67, "magnetic_order_without_4f_moments": "ferrimagnetic", "net_spin_moment_without_4f_moments_μB_per_formula_unit": 5.0, "largest_atomic_spin_moment_without_4f_moments_μB": 3.55}, "measured": ["Measured at an unlisted temperature: a = 12.435 Å (Izvestiya Akademii Nauk SSSR, Neorganicheskie Materialy 9, 809, 1973; COD 1525935). The relaxed volume is 3.7% larger. In the measured cell, the relaxed fractional coordinates put every atom within 0.02 Å of its measured place."], "notes_on_the_results": {"notes": ["Relaxed Tb₃Fe₅O₁₂: space group Ia-3d, 80 atoms in the primitive cell, 12.46 Å³ per atom, 6.32 g/cm³", "Neighbours: Tb has 8 O (4 at 2.39 and 4 at 2.49 Å). Fe1 has 6 O at 2.05 Å [FeO₆ octahedron, angles 84 to 96°]. Fe2 has 4 O at 1.88 Å [FeO₄ tetrahedron, angles 99 to 115°]. O has 2 Fe at 1.88 and 2.05 Å (127° apart) and 2 Tb at 2.39 and 2.49 Å. The shortest Tb–Fe distance is 3.15 Å, Fe–Fe 3.52 Å and Tb–Tb 3.85 Å.", "Formation energy: −2.305 eV per atom, from hcp Tb (space group P6_3/mmc), ferromagnetic bcc Fe (space group Im-3m) and O₂ molecules.", "Magnetism: ferrimagnetic, with a net moment of 5.00 μB per formula unit (μ₀M = 0.234 T). Spins are opposed in all of the Fe1–Fe2 pairs at 3.52 Å and in none of the Fe2–Fe2 pairs at 3.85 Å. The moments within atomic spheres, whose radii are about 0.4 of each atom's shortest bond and so grow with it, are Fe1 −3.55, Fe2 3.33, O 0.09 μB. Tb's 4f moment is left out, since its 4f electrons are held in the core.", "This is the lowest state found from 81 collinear starts. On one structure close to the final one, rougher runs with fewer k-points give the states these energies in meV per Fe, by the share of pairs that are opposed: this order (all of Fe1–Fe2 at 3.52 Å and none of Fe2–Fe2 at 3.85 Å), −414; 5/6 of Fe1–Fe2 at 3.52 Å and 1/4 of Fe2–Fe2 at 3.85 Å, −363; half of Fe1–Fe2 at 3.52 Å and none of Fe2–Fe2 at 3.85 Å, −238; parallel, 0. With each relaxed and with the full k-points, this state lies 268 meV per Fe below parallel spins. The list leaves out further states, from −237 up. In the list, the states at −238 and 0 are metals.", "Parallel spins stay a metal, where this order has a gap. They may have missed a filling of the orbitals that would give them one too, so the difference between the two may not be a coupling of the spins, and isn't counted as one.", "Band gap (BLYP): 0.66 eV, from the top of the valence bands at Γ in the majority spin to the bottom of the conduction bands at Γ in the other. The least direct gap within one spin is 0.67 eV, at Γ."], "on_the_method": {"caveats": ["Parallel spins stay a metal, where this order has a gap. They may have missed a filling of the orbitals that would give them one too, so the difference between the two may not be a coupling of the spins, and isn't counted as one."]}}, "run_times": {"this_calculation": ["The learned potential PET-OMat, first guess at the structure, which DFT may not use (80 atoms): 15 s on 4 vCPUs (AMD EPYC).", "Our DFT code, BLYP single point, 83 runs (spin-polarised): from 26 s (80 atoms, 3×3×3 k-mesh, light settings) to 65 min (160 atoms, 16 k-points, light settings) on 16 vCPUs, summing to 5.9 h.", "Our DFT code, BLYP single point (80 atoms, 3×3×3 k-mesh, light settings): 62 s on 4 vCPUs (Intel Xeon).", "Our DFT code, BLYP single point, 10 runs (80 atoms, spin-polarised): from 2.7 min (3×3×3 k-mesh, light settings) to 23 min (5×5×5 k-mesh) on 32 vCPUs, summing to 2.0 h.", "Our DFT code, BLYP relaxation, 12 runs (80 atoms, spin-polarised): from 3.0 min (3×3×3 k-mesh, 5 steps) to 47 min (4×4×4 k-mesh, 6 steps) on 16 vCPUs, summing to 3.6 h.", "Our DFT code, BLYP single point, with its SCF unconverged, 2 runs (80 atoms, 3×3×3 k-mesh, spin-polarised, light settings): 15 to 23 min each on 16 vCPUs.", "Our DFT code, BLYP single point with band energies, 3 runs (80 atoms, 4×4×4 k-mesh, spin-polarised): from 2.3 min (bands at 22 k-points) to 2.5 min (bands at 2 k-points) on 16 vCPUs, summing to 7.3 min.", "Together these used 227 vCPU-hours."]}}